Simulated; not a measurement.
{"formula": "PbCeOS2", "space_group": "P4/nmm", "property": "relaxed structure and formation energy", "method": {"name": "r²SCAN", "program": "dft", "known_error": "On compounds other than oxides and halides in our tests, it missed measured formation enthalpies by 0.06 eV per atom and volumes by 1.6% on average. Its competing phases and elements may have used any of our builds. Put on one zero, their energies agreed within 0.13 meV per atom in nine of ten, but about one magnetic run in fifty ended in another state."}, "notes": ["DFT took every step of the relaxation. No distortion of lower symmetry was looked for, except any that an order of spins or orbitals brings, so the crystal may be unstable against one.", "The values with spin–orbit coupling rest on a further run, with no atom moved and the spins started along c. All the others leave it out. In our tests on four compounds of Pb, formation energies lay 0.12 eV per atom below measured enthalpies on average without the coupling, and 0.03 below with it.", "The hull is built from a list of measured and predicted phases of these elements, in the same method. Most of those were relaxed by a learned potential and then loosely by DFT, which in a few left the potential's cell as it was.", "Without spin–orbit coupling, which lowers free atoms of Tl, Pb, Bi and Po, the cohesive energy is too high.", "The states at the Fermi level are averaged over about 0.1 eV.", "A label such as S1 counts that element's sites, in the structure's order.", "Our list of phases has no other structure of this formula, so none was compared.", "r²SCAN leaves the 4f electron of trivalent Ce at the Fermi level, which can make an insulator a metal. A partly filled 4f shell has several states in r²SCAN, and a calculation can end in one that is up to 0.1 eV per atom above the lowest.", "r²SCAN can give a metal moments that are too large, or that the real one lacks, and can choose the wrong order.", "The moment on Ce is the spin alone, without the orbital moment, which opposes the spin and is usually larger."], "caution": "Some of these results are doubtful; see the notes after them.", "values": {"formation_energy_eV_per_atom": -1.971, "energy_above_hull_meV_per_atom": 58, "cohesive_energy_eV_per_atom": 5.08, "band_gap_eV": 0.0, "states_at_fermi_level_per_eV_per_atom": 0.78, "unenhanced_sommerfeld_coefficient_mJ_per_K2_per_mol_of_atoms": 1.83, "density_g_per_cm3": 6.6, "volume_Å3_per_atom": 21.51, "magnetic_order": "antiferromagnetic", "kind_of_order_is_decided_in_this_method": false, "net_moment_μB_per_formula_unit": 0.0, "formation_energy_with_spin_orbit_eV_per_atom": -1.927, "band_gap_with_spin_orbit_eV": 0.0, "states_at_fermi_level_with_spin_orbit_per_eV_per_atom": 0.82, "dimensions_of_bonding": 3, "is_polar": false, "nearest_neighbours_Å": {"Ce–O": 2.34, "Pb–S": 2.74}, "neighbours": {"Pb": "6 S (1 at 2.74, 4 at 2.80 and 1 at 3.18 Å)", "Ce": "4 O at 2.34 Å and 4 S at 3.06 Å [1 more S at 3.76 Å]", "O": "4 Ce at 2.34 Å", "S1": "1 Pb at 2.74 Å and 4 Ce at 3.06 Å", "S2": "5 Pb (4 at 2.80 and 1 at 3.18 Å)"}, "shortest_distances_of_other_pairs_Å": {"Ce–Ce": 3.76, "Pb–Pb": 3.95}, "lowest_mixture_of_other_formulas": [{"formula": "CeOS", "space_group": "P4/nmm", "share_of_atoms": 0.6, "formation_energy_eV_per_atom": -2.938, "structure_is_by_analogy": true}, {"formula": "PbS", "space_group": "Fm-3m", "share_of_atoms": 0.4, "formation_energy_eV_per_atom": -0.666, "structure_is_from": "the Materials Project"}], "energy_above_that_mixture_meV_per_atom": 58, "lower_form_from_a_second_start": {"space_group": "P4/nmm", "origin_choice": 2, "cell": {"a": 3.973, "c": 13.051}, "sites": [["Pb", "2c", 0.25, 0.25, 0.3805], ["Ce", "2c", 0.25, 0.25, 0.9032], ["O", "2a", 0.75, 0.25, 0], ["S", "2c", 0.25, 0.25, 0.1778], ["S", "2c", 0.25, 0.25, 0.6716]]}}, "structure": {"origin_choice": 2, "cell": {"a": 3.95, "c": 13.786}, "sites": [["Pb", "2c", 0.25, 0.25, 0.3799], ["Ce", "2c", 0.25, 0.25, 0.9086], ["O", "2a", 0.75, 0.25, 0], ["S", "2c", 0.25, 0.25, 0.1813], ["S", "2c", 0.25, 0.25, 0.6103]], "relaxed_in": "r²SCAN", "before_relaxation": {"source": "a calculated one from the Alexandria database", "space_group": "P4/nmm", "origin_choice": 2, "cell": {"a": 3.969, "c": 13.8}, "sites": [["Pb", "2c", 0.25, 0.25, 0.3817], ["Ce", "2c", 0.25, 0.25, 0.9088], ["O", "2a", 0.75, 0.25, 0], ["S", "2c", 0.25, 0.25, 0.179], ["S", "2c", 0.25, 0.25, 0.611]]}}, "notes_on_the_results": {"notes": ["A second start reached a lower form with another magnetic state, so the kind of order isn't decided.", "Through its 6 S, Pb shares edges with 8 Pb, and corners with 4 Pb (Pb–S–Pb 174°) and 4 Ce. Through its 4 O and 4 S, Ce shares faces with 4 Ce, edges with 4 Ce, and corners with 4 Pb and 4 Ce.", "Started from a learned potential's guess instead, DFT relaxes the crystal into another form, with space group P4/nmm and 20.61 Å³ per atom, which is 5 meV per atom lower, and which the energy above the hull doesn't count. That form has no moments.", "Neighbours in that form: Pb has 5 S (1 at 2.65 and 4 at 2.89 Å). Ce has 4 O at 2.35 Å and 5 S (4 at 3.00 and 1 at 3.02 Å) [1 more S at 3.58 Å]. O has 4 Ce at 2.35 Å. S1 has 1 Pb at 2.65 Å and 4 Ce at 3.00 Å. S2 has 4 Pb at 2.89 Å and 1 Ce at 3.02 Å. The shortest Ce–Ce distance is 3.78 Å and Pb–Pb 3.97 Å.", "In that form the strongest bonds, judged by their lengths, form layers, and the shortest contact between those is Pb–S at 3.80 Å.", "The other values and the later notes are of the crystal, and not of that form.", "The formation energy is relative to fcc Pb, fcc Ce, O₂ molecules and orthorhombic S₈.", "The magnetic order is undecided, since the lowest states are too close to rank with confidence."]}, "run_times": {"relaxation_and_ground_state": ["The learned potential PET-MAD, first guess at the structure, which DFT may not use (10 atoms): 10 s on 4 vCPUs (AMD EPYC).", "r²SCAN single point, 8 runs (10 atoms): from 9 s (196 k-points, light settings) to 29 s (128 k-points, spin-polarised, light settings) on 4 vCPUs (Intel Xeon), summing to 2.5 min.", "r²SCAN single point, 4 runs (spin-polarised, light settings): from 13 s (20 atoms, 128 k-points) to 1.9 min (40 atoms, 64 k-points) on 16 vCPUs, summing to 2.8 min.", "r²SCAN relaxation (10 atoms, 100 k-points, 7 steps): 19 s on 4 vCPUs (Intel Xeon).", "r²SCAN relaxation, 7 runs: from 7 s (10 atoms, 196 k-points, 6 steps) to 2.5 min (40 atoms, 128 k-points, spin-polarised, 3 steps) on 16 vCPUs, summing to 7.5 min.", "r²SCAN single point, 6 runs (10 atoms, spin-polarised): from 35 s (50 k-points) to 1.9 min (128 k-points, light settings) on 4 vCPUs (Intel Xeon), summing to 7.5 min.", "r²SCAN single point, 4 runs (spin-polarised, light settings): from 24 s (20 atoms, 100 k-points) to 21 min (40 atoms, 64 k-points) on 16 vCPUs, summing to 29 min.", "r²SCAN relaxation (10 atoms, 64 k-points, spin-polarised, 5 steps): 98 s on 4 vCPUs (Intel Xeon).", "r²SCAN relaxation, 4 runs (spin-polarised): from 1.7 min (10 atoms, 400 k-points, 4 steps) to 24 min (40 atoms, 60 k-points, 12 steps) on 16 vCPUs, summing to 40 min.", "r²SCAN single point with band energies (40 atoms, 128 k-points, bands at 63 k-points, spin-polarised): 5.5 min on 16 vCPUs (AMD EPYC).", "r²SCAN single point with density of states (40 atoms, 32 k-points, 256-point k-mesh for the density of states, spin-polarised): 2.0 min on 16 vCPUs (AMD EPYC).", "r²SCAN+SOC single point with density of states (40 atoms, 32 k-points, 256-point k-mesh for the density of states): 8.4 min on 16 vCPUs (Intel Xeon).", "Together these used 26 vCPU-hours."]}}